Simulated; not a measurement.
{"formula": "C13H13N5S", "space_group": "P-1", "property": "effective masses", "method": {"name": "r²SCAN+rVV10 without spin–orbit coupling or phonons, as the bare bands' conductivity masses, averaged over each edge's carriers at 300 K", "program": "The DFT code and BoltzTraP2 26.3.1"}, "notes": ["A carrier's mass is the harmonic mean over directions.", "The distance to the next band is the least at one k-point, among the states within 0.1 eV of the edge.", "A density-of-states mass gives the effective density of states at 300 K, and can lie under the conductivity mass where a band isn't parabolic.", "Values are capped at 50 mₑ. A heavier mass is only rough, and the interpolation's noise can make it far too light.", "Coordinates of k are in the reciprocal axes of the conventional cell.", "The remaining notes are on the crystal's structure and ground state.", "In a crystal of molecules, the gap in r²SCAN+rVV10 was typically 35 to 45% narrower than by G₀W₀ in our tests."], "values": {"electron_mass_mₑ": 25, "electron_masses_by_direction_mₑ": {"at 13° from [1−10]": 12, "at 19° from [111]": 38, "at 14° from [11−1]": "over 50"}, "electron_density_of_states_mass_mₑ": 12, "effective_density_of_conduction_states_at_300_K_per_cm3": 1e+21, "conduction_bottom_at": "near k = (−0.23, 0.12, 0.08)", "distance_to_the_next_conduction_band_eV": 0.06, "hole_mass_mₑ": 14, "hole_masses_by_direction_mₑ": {"at 7° from [1−10]": 6.9, "at 9° from the normal to the ab plane": 20, "at 11° from [110]": "over 50"}, "hole_density_of_states_mass_mₑ": 11, "effective_density_of_valence_states_at_300_K_per_cm3": 8.7e+20, "valence_top_at": "zone-boundary point k = (0.5, 0.5, 0.5)", "distance_to_the_next_valence_band_eV": 0.0}, "structure": {"cell": {"a": 7.452, "b": 7.724, "c": 11.913, "alpha": 76.22, "beta": 75.11, "gamma": 79.78}, "sites": [["C", "2i", 0.0509, 0.0681, 0.1654], ["C", "2i", 0.0582, 0.1503, 0.2564], ["C", "2i", 0.1032, 0.16, 0.0497], ["C", "2i", 0.1179, 0.3176, 0.2287], ["C", "2i", 0.174, 0.3965, 0.1085], ["C", "2i", 0.193, 0.2911, 0.536], ["C", "2i", 0.2047, 0.3101, 0.6515], ["C", "2i", 0.3042, 0.7281, 0.3527], ["C", "2i", 0.3127, 0.6517, 0.9677], ["C", "2i", 0.3775, 0.6776, 0.7593], ["C", "2i", 0.3836, 0.8153, 0.951], ["C", "2i", 0.4429, 0.8393, 0.7395], ["C", "2i", 0.4457, 0.9087, 0.8377], ["H", "2i", 0.0052, 0.9367, 0.1846], ["H", "2i", 0.0176, 0.0839, 0.3485], ["H", "2i", 0.0467, 0.3139, 0.5293], ["H", "2i", 0.0988, 0.1057, 0.9746], ["H", "2i", 0.1247, 0.3873, 0.296], ["H", "2i", 0.2508, 0.1554, 0.5224], ["H", "2i", 0.2726, 0.3878, 0.4677], ["H", "2i", 0.2597, 0.6114, 0.1479], ["H", "2i", 0.2598, 0.4671, 0.888], ["H", "2i", 0.3705, 0.6118, 0.6901], ["H", "2i", 0.3845, 0.8637, 0.0289], ["H", "2i", 0.4932, 0.9114, 0.6502], ["H", "2i", 0.497, 0.0369, 0.8233], ["N", "2i", 0.1651, 0.3203, 0.0211], ["N", "2i", 0.2106, 0.3248, 0.7447], ["N", "2i", 0.2455, 0.5595, 0.0781], ["N", "2i", 0.3029, 0.6821, 0.2656], ["N", "2i", 0.3135, 0.5889, 0.8708], ["S", "2i", 0.302, 0.7894, 0.4747]], "relaxed_in": "r²SCAN+rVV10", "starting_structure": "a measured one from the Crystallography Open Database"}, "ground_state": {"method": "r²SCAN+rVV10", "program": "dft", "energy_above_hull_meV_per_atom": 201, "magnetic_order": "none"}, "notes_on_the_results": {"notes": ["Electrons, whose edge lies at a point near k = (−0.23, 0.12, 0.08): 12.4 mₑ at 13° from [1−10], 37.5 at 19° from [111] and 71 at 14° from [11−1], with a harmonic mean of 24.7. Their density-of-states mass, with all bands and valleys, is 11.9 mₑ. At the edge's own wavevector, the next band lies 0.17 eV higher. Among the states within 0.1 eV of the edge, that vertical distance falls to about 0.06 eV.", "Holes, whose edge lies at the zone-boundary point k = (0.5, 0.5, 0.5): 6.92 mₑ at 7° from [1−10], 19.6 at 9° from the normal to the ab plane and 57 at 11° from [110], with a harmonic mean of 14.1. Their density-of-states mass, with all bands and valleys, is 10.7 mₑ. At the edge's own wavevector, the next band lies 0.16 eV lower. Among the states within 0.1 eV of the edge, that vertical distance falls to zero."], "on_the_method": {"known_error": "We have no test on crystals of molecules or on bands as narrow as its electrons' and holes', whose masses depend strongly on the functional, and whose real carriers often hop as small polarons."}}, "run_times": {"this_property": ["r²SCAN+rVV10 single point with band energies, 6 runs (64 atoms, 18 k-points): from 7 s (bands at 1 k-point) to 36 s (bands at 320 k-points) on 16 vCPUs, summing to 2.5 min.", "BoltzTraP2, band interpolation and Boltzmann transport (64 atoms, 9 bands, 305 irreducible k-points): 5 s on 4 vCPUs (AMD EPYC).", "Together these used 40 vCPU-minutes."]}}